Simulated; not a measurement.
{"formula": "CaNbF7", "space_group": "P2_1/m", "property": "lattice thermal conductivity", "of": {"temperature_K": 300}, "method": {"name": "the phonons' Boltzmann equation with three-phonon, four-phonon and isotope scattering, and wave-like tunnelling between branches, on forces from r²SCAN", "program": "The DFT code, phono3py 4.13 and FourPhonon 1.3, with our own scripts for the force constants", "known_error": "In our test of r²SCAN near 300 K on 7 crystals with such strongly damped phonons, it was typically a factor of 1.4 from the measured value, and mostly too low."}, "notes": ["The crystal is taken as perfectly ordered, and any mixing of its elements on one kind of site, as in a solid solution, would usually lower the conductivity, and greatly if their masses differ widely.", "The conductivity is a mean over directions, for the perfect lattice as it is at 0 K, whether or not that survives to this temperature.", "The force constants were fitted to the forces in 78 randomly displaced supercells, with Born charges found by perturbation theory with r²SCAN.", "The strongest bonds set the cubic forces' share, which says little of a loosely held atom.", "The carriers' medians are weighted by the heat that each mode carries, and that of the free path needn't be the product of the other two. These medians follow whichever modes still carry the heat, so more scattering can raise them.", "Branches are counted from the lowest at each wavevector.", "The phonons' mesh has 441 wavevectors, and a listed mode's share of the heat is that of all its equivalent wavevectors together. The modes nearest Γ also stand for the longer waves that the mesh misses, so their shares, and those of the lowest frequencies, depend on the mesh. The four-phonon rates are sampled at random, so the lifetime and share of a mode that is scattered mostly that way can be far off.", "Tunnelling between branches is in the conductivity, and is left out of the shares of the heat and of the medians.", "An element's sites are numbered in the order in which the structure lists them.", "Wavevectors q are in the reciprocal axes of the conventional cell.", "The remaining notes are on the crystal's structure and ground state.", "The gap of a halide in r²SCAN is typically 25 to 35% too narrow, by our tests."], "caution": "Some of these results are doubtful; see the notes after them.", "values": {"conductivity_W_per_m_K": 1.2, "conductivity_by_axis_W_per_m_K": {"a": 1.2, "b": 1.1, "c": 1.2}, "principal_conductivities_W_per_m_K": [1.1, 1.2, 1.3], "isotopically_pure_conductivity_W_per_m_K": 1.2, "conductivity_in_100_nm_grains_W_per_m_K": 1.2, "conductivity_by_axis_within_one_100_nm_grain_W_per_m_K": {"a": 1.2, "b": 1.1, "c": 1.2}, "frequency_below_which_heat_is_carried_in_100_nm_grains_cm-1": {"50%": 77, "90%": 547}, "percent_of_heat_by_the_lowest_three_branches_in_100_nm_grains": 48, "lattice_thermal_diffusivity_mm2_per_s": 0.43, "isochoric_heat_capacity_MJ_per_m3_K": 2.82, "heat_carriers": {"median_free_path_nm": 1.8, "median_speed_km_per_s": 2.3, "median_lifetime_ps": 0.89, "percent_of_heat_capacity_that_carries_half_the_heat": 2.0}, "frequency_below_which_heat_is_carried_cm-1": {"50%": 67, "90%": 540}, "percent_of_heat_by_frequency_cm-1": {"0 to 100": 61, "100 to 200": 14, "200 to 300": 7, "300 to 400": 5, "400 to 500": 3, "500 to 600": 5, "600 to 700": 6}, "percent_of_heat_by_branch": {"1": 13, "2": 22, "3": 16, "4": 4, "5": 3, "6": 2, "7 to 54": 39}, "modes_that_carry_the_most_heat": [{"branch": 3, "at": "q = (1/9, 0, 0)", "equivalent_wavevectors": 2, "frequency_cm-1": 39, "speed_km_per_s": 4.9, "lifetime_ps": 7.5, "percent_of_heat": 4.2}, {"branch": 3, "at": "q = (0, 0, 1/7)", "equivalent_wavevectors": 2, "frequency_cm-1": 37, "speed_km_per_s": 5.2, "lifetime_ps": 5.0, "percent_of_heat": 2.9}, {"branch": 2, "at": "q = (0, 1/7, 0)", "equivalent_wavevectors": 2, "frequency_cm-1": 22, "speed_km_per_s": 3.1, "lifetime_ps": 12, "percent_of_heat": 2.4}, {"branch": 2, "at": "q = (1/9, 0, 0)", "equivalent_wavevectors": 2, "frequency_cm-1": 26, "speed_km_per_s": 4.1, "lifetime_ps": 5.8, "percent_of_heat": 2.3}, {"branch": 2, "at": "q = (1/9, 1/7, 0)", "equivalent_wavevectors": 4, "frequency_cm-1": 34, "speed_km_per_s": 3.6, "lifetime_ps": 3.9, "percent_of_heat": 1.8}, {"branch": 2, "at": "q = (1/9, 0, 1/7)", "equivalent_wavevectors": 2, "frequency_cm-1": 32, "speed_km_per_s": 3.5, "lifetime_ps": 7.7, "percent_of_heat": 1.7}, {"branch": 2, "at": "q = (1/9, 1/7, −1/7)", "equivalent_wavevectors": 4, "frequency_cm-1": 37, "speed_km_per_s": 3.2, "lifetime_ps": 4.7, "percent_of_heat": 1.6}, {"branch": 1, "at": "q = (1/9, 0, −1/7)", "equivalent_wavevectors": 2, "frequency_cm-1": 26, "speed_km_per_s": 3.4, "lifetime_ps": 6.6, "percent_of_heat": 1.5}], "heat_capacity_weighted_anharmonic_linewidth_percent_of_frequency": 6.8, "cubic_forces_at_classical_thermal_displacements_percent_of_harmonic": 15, "four_phonon_percent_of_heat_carrying_phonons_scattering": 16, "tunnelling_percent_of_conductivity": 39}, "structure": {"cell": {"a": 4.757, "b": 7.016, "c": 6.522, "beta": 94.76}, "sites": [["Ca", "2e", 0.0265, 0.25, 0.3246], ["Nb", "2e", 0.4765, 0.25, 0.7818], ["F", "2e", 0.1747, 0.25, 0.9569], ["F", "2e", 0.5998, 0.25, 0.4988], ["F", "2e", 0.6704, 0.25, 0.0606], ["F", "4f", 0.1923, 0.0744, 0.6323], ["F", "4f", 0.3131, 0.5181, 0.2162]], "relaxed_in": "r²SCAN", "starting_structure": "a guess, made by putting other elements into another crystal's structure, and relaxing or resizing it with learned potentials"}, "ground_state": {"method": "r²SCAN", "program": "dft", "energy_above_hull_meV_per_atom": 0, "magnetic_order": "none"}, "notes_on_the_results": {"notes": ["The direction of the lowest principal value lies along b.", "The conductivity would be 13% higher without four-phonon scattering, and unchanged in the relaxation-time approximation.", "Our own correction for the longest sound waves, which phono3py's mesh samples poorly, gives 8% of the conductivity.", "The grains' walls are taken to scatter every phonon. The conductivity in grains includes 0.48 W/(m K) of tunnelling, which was calculated again with the walls' scattering added to the modes' widths. The values by axis within one grain include tunnelling.", "Tunnelling isn't calculated again for the mean values without four-phonon scattering and with one isotope of each element, but is held at 0.48 W/(m K).", "By the fitted force constants, the lowest optical mode at Γ is 62 cm⁻¹, with 84% of its kinetic energy on F (32% on F5 and 29% on F3) and 12% on Nb; and the lowest mode of the waves that double the cell, at q = (0, 1/2, 1/2), is 40 cm⁻¹, with 62% of its kinetic energy on F (21% on F5 and 14% on F3) and 32% on Nb. Under 40 cm⁻¹ the fit can be off by tens of cm⁻¹, and can hide a weak instability. A mode can be low because its atoms are heavy, so these shares needn't show which atom is held most loosely.", "At 300 K its phonons are strongly damped. Heat then also shifts their frequencies, which is left out, and can change the value by a third or more.", "A separate calculation of its harmonic spectrum, by frozen waves, found no imaginary mode at its own wavevectors."]}, "run_times": {"this_property": ["Drawing of randomly displaced supercells: 2 s on 4 vCPUs (AMD EPYC).", "r²SCAN single point, 64 runs: from 7 s (54 atoms, 2×2×2 k-mesh) to 25 s (90 atoms, 2×2×2 k-mesh) on 16 vCPUs, summing to 13 min.", "r²SCAN single point, 18 runs: from 12 s (54 atoms, 4 k-points) to 24 s (72 atoms, 4 k-points) on 4 vCPUs (AMD EPYC), summing to 6.0 min.", "r²SCAN DFPT permittivity and Born charges with their ground state (18 atoms, 48 k-points, further k-points of its own for the field's response): 13 s on 16 vCPUs (AMD EPYC).", "phono3py and FourPhonon, phonon Boltzmann transport with three-phonon scattering and randomly sampled four-phonon processes, after a fit of force constants to given forces (18 atoms, 441 three-phonon q-points): 5.4 min on 16 vCPUs (AMD EPYC).", "Together these used 5.3 vCPU-hours."]}}